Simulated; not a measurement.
{"material": "amorphous Si₀.₉Ta₀.₁O₁.₄₉N₀.₃₇ on GaN", "family": "amorphous insulators on GaN and silicon carbide", "design": {"channel": "GaN", "host": "Si", "guest": "Ta", "share": 0.1, "nitrogen": 0.2}, "what": "one cell of amorphous Si₀.₉Ta₀.₁O₁.₄₉N₀.₃₇", "formula": "Ta4N14O61Si36", "method": "Quenched from the melt with the learned potential PET-MAD, which also gave the vibrations, and relaxed with its cell in r²SCAN (our DFT code). The gap with vibrations is from one snapshot, so its difference from the gap at rest is noisy. A gap is at Γ. It passes over one filled level for every 20 anions, and up to as many empty ones that are spread over fewer than ten atoms. The optical permittivity is from r²SCAN in VASP.", "check_against_measurements": {"summary": "Barriers for holes were compared with 18 photoemission values from three groups, mostly of simple oxides on GaN. A change of insulator within one group's values was 0.63 eV off, against 1.03 eV for predicting no change, but among the metal oxides alone it was hardly better than predicting no change. Barriers for electrons failed the same check (1.6 eV off, no better than no change), and oxynitrides, the interface's own dipole and the other properties are unchecked.", "properties": {"barrier for holes": {"bar": "missed, with an error in a change of 0.63 eV, where 0.5 was allowed and predicting no change gives 1.03", "least_change_taken_as_resolved": "0.65 eV"}}, "failed": {"barrier for electrons": "an error in a change of 1.63 eV, against a bar of 0.50 and 1.60 for predicting no change"}}, "known_limit": "Against 12 measured cases on GaN and SiC, ten of this method's conduction edges were within about 0.8 eV, as often high as low. MgO's was about 3 eV too low, and that of an oxide of Al and Ti 1.5 eV too high. So a change in the barrier for electrons between insulators was no better than predicting none.", "caveats": ["By our own rule, a cell is partly crystallised if its cations' strongest Bragg peak is over half a perfect crystal's. Glassy ones have 0.15 to 0.4 of it, and some lie between.", "The hybrid's gaps of these glasses can miss those of real films by about 2 eV either way. Silica's is 9.9 eV against a measured 8.9 (Afanas'ev and Stesmans, 2000), and MgO's barriers on GaN are 2.3 eV for holes and 0.1 for electrons, against a measured 1.2 and 2.8 (Supardan and colleagues, 2019)."], "quench_ps": 13.8, "partly_crystallised": false, "density_g_cm3": 2.882, "optical_permittivity_zz": 2.561, "gap_ev": {"r2scan": 3.143, "hse06": 4.232, "dielectric_dependent_pbe0": 6.346, "dielectric_dependent_pbe0_with_vibrations": 6.53}, "cations": {"Si": {"anions_around": 4.0, "median_bond_angstrom": 1.634}, "Ta": {"anions_around": 4.5, "median_bond_angstrom": 1.899}}, "largest_force_left_ev_angstrom": 0.034, "structure_from_learned_potential": {"lattice_angstrom": [[11.897, 0.0, 0.0], [0.0, 11.897, 0.0], [0.0, 0.0, 11.897]], "sites_fractional": [["Ta", 0.3413, 0.1807, 0.1346], ["Si", 0.768, 0.8209, 0.4262], ["Si", 0.1554, 0.2012, 0.3655], ["Si", 0.9369, 0.2746, 0.6482], ["Si", 0.6083, 0.0105, 0.4866], ["O", 0.1861, 0.8299, 0.5003], ["O", 0.2047, 0.1575, 0.4866], ["N", 0.7691, 0.106, 0.9666], ["Si", 0.7268, 0.604, 0.8595], ["O", 0.3991, 0.0342, 0.764], ["O", 0.8698, 0.6451, 0.1484], ["O", 0.2435, 0.2198, 0.7009], ["Si", 0.4775, 0.6127, 0.9271], ["O", 0.8101, 0.8528, 0.1162], ["O", 0.5684, 0.0188, 0.3567], ["O", 0.2565, 0.0773, 0.0517], ["O", 0.7007, 0.9149, 0.4982], ["O", 0.8168, 0.4949, 0.8469], ["O", 0.103, 0.3238, 0.3819], ["Si", 0.9413, 0.5061, 0.5764], ["O", 0.2459, 0.5865, 0.4386], ["Si", 0.7501, 0.656, 0.6064], ["Si", 0.0328, 0.6469, 0.9597], ["Si", 0.5886, 0.1147, 0.2624], ["O", 0.6781, 0.7592, 0.3459], ["O", 0.8216, 0.7421, 0.5252], ["Ta", 0.3741, 0.3103, 0.6874], ["N", 0.2164, 0.7665, 0.2672], ["O", 0.6849, 0.3274, 0.8692], ["Si", 0.1078, 0.6546, 0.7146], ["O", 0.9595, 0.4696, 0.4494], ["Si", 0.3532, 0.6877, 0.702], ["Si", 0.8174, 0.3628, 0.8671], ["O", 0.8258, 0.0666, 0.6433], ["O", 0.4058, 0.5327, 0.0137], ["N", 0.458, 0.7336, 0.3817], ["N", 0.4129, 0.6356, 0.5814], ["Si", 0.89, 0.9098, 0.2127], ["O", 0.8533, 0.2595, 0.7661], ["Si", 0.5612, 0.7416, 0.2794], ["O", 0.4652, 0.3665, 0.8092], ["Si", 0.1225, 0.7877, 0.1608], ["O", 0.5891, 0.9221, 0.9759], ["Si", 0.4376, 0.4221, 0.0864], ["Si", 0.2985, 0.5457, 0.5604], ["N", 0.8742, 0.0609, 0.1987], ["O", 0.8586, 0.0882, 0.4231], ["O", 0.7659, 0.2588, 0.1318], ["N", 0.2015, 0.9988, 0.6562], ["Si", 0.2641, 0.9459, 0.0079], ["Si", 0.8452, 0.7357, 0.0458], ["O", 0.6636, 0.2157, 0.3127], ["O", 0.1092, 0.7909, 0.7063], ["O", 0.5416, 0.3664, 0.0187], ["O", 0.5418, 0.8355, 0.1828], ["O", 0.8084, 0.5332, 0.5933], ["Si", 0.8717, 0.1624, 0.8831], ["O", 0.012, 0.6092, 0.6286], ["O", 0.1732, 0.8706, 0.0653], ["O", 0.3356, 0.3288, 0.0834], ["O", 0.8985, 0.2842, 0.9493], ["O", 0.9969, 0.94, 0.6118], ["O", 0.4737, 0.434, 0.2167], ["N", 0.5956, 0.5417, 0.8792], ["N", 0.8863, 0.2855, 0.3151], ["O", 0.977, 0.5248, 0.9998], ["O", 0.5159, 0.9912, 0.5848], ["O", 0.4754, 0.2005, 0.6348], ["Si", 0.9205, 0.1429, 0.3134], ["Si", 0.7542, 0.3079, 0.2602], ["Si", 0.7788, 0.1238, 0.1111], ["N", 0.0296, 0.1654, 0.6435], ["O", 0.2482, 0.1942, 0.2628], ["O", 0.404, 0.6489, 0.821], ["O", 0.6928, 0.4287, 0.2716], ["O", 0.0537, 0.119, 0.3264], ["O", 0.6503, 0.073, 0.1438], ["Si", 0.1714, 0.1368, 0.6183], ["Si", 0.9905, 0.394, 0.3374], ["Si", 0.2969, 0.9463, 0.751], ["Ta", 0.6007, 0.0738, 0.9464], ["O", 0.8401, 0.2654, 0.5534], ["N", 0.3366, 0.4117, 0.5809], ["O", 0.0168, 0.8653, 0.2046], ["O", 0.4752, 0.14, 0.0048], ["O", 0.7402, 0.675, 0.7427], ["N", 0.0099, 0.4667, 0.2253], ["N", 0.0902, 0.664, 0.0966], ["O", 0.1001, 0.6202, 0.8446], ["O", 0.6255, 0.6679, 0.556], ["O", 0.7413, 0.6833, 0.9681], ["O", 0.5429, 0.5244, 0.4127], ["Si", 0.5713, 0.4006, 0.8901], ["Si", 0.9835, 0.5632, 0.135], ["Si", 0.5143, 0.6412, 0.4834], ["Si", 0.5059, 0.8429, 0.0529], ["N", 0.2344, 0.61, 0.6725], ["O", 0.9818, 0.3998, 0.6571], ["O", 0.5809, 0.6202, 0.2177], ["O", 0.3874, 0.9049, 0.045], ["N", 0.9473, 0.7581, 0.9514], ["O", 0.2445, 0.9387, 0.8749], ["O", 0.9444, 0.0645, 0.8229], ["Si", 0.1239, 0.8841, 0.6091], ["Si", 0.954, 0.0466, 0.6832], ["O", 0.5087, 0.723, 0.9958], ["O", 0.3423, 0.8246, 0.7073], ["Si", 0.5023, 0.0777, 0.6893], ["Ta", 0.2812, 0.7394, 0.3995], ["Si", 0.7957, 0.1385, 0.5304], ["Si", 0.5754, 0.5, 0.282], ["O", 0.5994, 0.0878, 0.7873], ["O", 0.6617, 0.1315, 0.5212], ["O", 0.8563, 0.877, 0.3414], ["O", 0.4646, 0.1541, 0.227]]}, "structure_after_r2scan": {"lattice_angstrom": [[12.163, 0.364, -0.025], [0.364, 11.808, -0.132], [-0.025, -0.132, 11.676]], "sites_fractional": [["Ta", 0.34, 0.1832, 0.1354], ["Si", 0.7718, 0.8175, 0.4275], ["Si", 0.1517, 0.1948, 0.3656], ["Si", 0.9374, 0.2788, 0.6488], ["Si", 0.6196, 0.02, 0.4874], ["O", 0.1898, 0.8299, 0.4956], ["O", 0.202, 0.1481, 0.4869], ["N", 0.7669, 0.098, 0.9628], ["Si", 0.7145, 0.6078, 0.8715], ["O", 0.4005, 0.0269, 0.7582], ["O", 0.8787, 0.6428, 0.1415], ["O", 0.241, 0.2218, 0.7015], ["Si", 0.466, 0.6154, 0.9326], ["O", 0.8145, 0.8538, 0.1123], ["O", 0.5776, 0.0293, 0.3564], ["O", 0.2482, 0.089, 0.0484], ["O", 0.7161, 0.9251, 0.4975], ["O", 0.806, 0.4957, 0.8633], ["O", 0.0936, 0.3179, 0.3887], ["Si", 0.9414, 0.5093, 0.5774], ["O", 0.2621, 0.5836, 0.4217], ["Si", 0.7449, 0.6586, 0.616], ["Si", 0.0317, 0.644, 0.9516], ["Si", 0.5894, 0.1265, 0.2631], ["O", 0.678, 0.7607, 0.3512], ["O", 0.8158, 0.738, 0.533], ["Ta", 0.3662, 0.3113, 0.6856], ["N", 0.2273, 0.7666, 0.2571], ["O", 0.6807, 0.3287, 0.8586], ["Si", 0.111, 0.6532, 0.7088], ["O", 0.9486, 0.4742, 0.4457], ["Si", 0.35, 0.6799, 0.6991], ["Si", 0.8088, 0.362, 0.8714], ["O", 0.8322, 0.0737, 0.6474], ["O", 0.4026, 0.5357, 0.0209], ["N", 0.4612, 0.7372, 0.3867], ["N", 0.4177, 0.6207, 0.5824], ["Si", 0.8926, 0.9026, 0.2124], ["O", 0.8578, 0.2653, 0.7676], ["Si", 0.5636, 0.7449, 0.2846], ["O", 0.4615, 0.3739, 0.8017], ["Si", 0.1262, 0.7846, 0.1531], ["O", 0.5779, 0.9207, 0.9781], ["Si", 0.4374, 0.4207, 0.0876], ["Si", 0.3057, 0.5398, 0.5475], ["N", 0.8722, 0.0551, 0.2003], ["O", 0.8658, 0.0896, 0.4248], ["O", 0.7612, 0.2545, 0.1298], ["N", 0.2008, 0.9966, 0.6615], ["Si", 0.2622, 0.9524, 0.0154], ["Si", 0.8431, 0.7318, 0.0377], ["O", 0.6639, 0.2246, 0.3135], ["O", 0.1138, 0.7908, 0.7046], ["O", 0.5365, 0.3602, 0.0115], ["O", 0.5453, 0.8405, 0.1885], ["O", 0.8117, 0.5359, 0.607], ["Si", 0.8671, 0.158, 0.8862], ["O", 0.015, 0.6099, 0.6239], ["O", 0.1731, 0.8752, 0.0633], ["O", 0.3368, 0.3334, 0.0897], ["O", 0.8841, 0.2792, 0.9579], ["O", 0.0027, 0.9422, 0.6055], ["O", 0.4817, 0.4341, 0.2171], ["N", 0.587, 0.5452, 0.8857], ["N", 0.8867, 0.2849, 0.311], ["O", 0.9949, 0.5168, 0.9923], ["O", 0.5288, 0.9916, 0.5814], ["O", 0.4682, 0.1967, 0.6345], ["Si", 0.9235, 0.1404, 0.3121], ["Si", 0.756, 0.3082, 0.2593], ["Si", 0.7779, 0.1181, 0.1095], ["N", 0.0305, 0.1654, 0.6457], ["O", 0.2471, 0.1913, 0.2658], ["O", 0.388, 0.6422, 0.8249], ["O", 0.6985, 0.4341, 0.2662], ["O", 0.0556, 0.1141, 0.3206], ["O", 0.6494, 0.0775, 0.1412], ["Si", 0.1703, 0.1361, 0.6218], ["Si", 0.9867, 0.3935, 0.3337], ["Si", 0.3016, 0.9424, 0.7504], ["Ta", 0.5976, 0.0714, 0.9533], ["O", 0.8405, 0.2713, 0.5539], ["N", 0.3338, 0.4008, 0.5663], ["O", 0.0205, 0.8625, 0.2052], ["O", 0.4682, 0.1377, 0.0081], ["O", 0.7245, 0.6785, 0.7534], ["N", 0.0153, 0.4631, 0.2232], ["N", 0.0939, 0.662, 0.0895], ["O", 0.11, 0.6182, 0.8397], ["O", 0.6235, 0.6713, 0.561], ["O", 0.7245, 0.6877, 0.9837], ["O", 0.5503, 0.523, 0.4139], ["Si", 0.5661, 0.4028, 0.884], ["Si", 0.9958, 0.5601, 0.1294], ["Si", 0.517, 0.6405, 0.4876], ["Si", 0.498, 0.85, 0.0608], ["N", 0.2361, 0.608, 0.659], ["O", 0.9849, 0.4005, 0.6555], ["O", 0.5799, 0.6225, 0.2171], ["O", 0.3826, 0.9226, 0.0717], ["N", 0.9295, 0.7398, 0.9302], ["O", 0.261, 0.9331, 0.8793], ["O", 0.9514, 0.0638, 0.8266], ["Si", 0.1282, 0.884, 0.6085], ["Si", 0.9593, 0.049, 0.684], ["O", 0.4847, 0.7323, 0.9976], ["O", 0.3452, 0.8184, 0.6998], ["Si", 0.5007, 0.0744, 0.6902], ["Ta", 0.2881, 0.7389, 0.3925], ["Si", 0.7993, 0.1443, 0.5325], ["Si", 0.5791, 0.5018, 0.2796], ["O", 0.593, 0.0854, 0.7917], ["O", 0.6677, 0.1407, 0.5254], ["O", 0.8597, 0.8623, 0.3403], ["O", 0.4652, 0.1665, 0.23]]}, "run_times": ["r²SCAN and HSE06 on the channel's crystal in our DFT code (4 atoms): 11 s on 16 vCPUs (Intel Xeon).", "melt, quench and vibrations of the glass with PET-MAD, 6 runs (115 atoms): 1,166 to 3,035 s each on 4 vCPUs (AMD EPYC, Intel Xeon).", "r²SCAN relaxation of the glass in our DFT code, 6 runs (115 atoms): 168 to 322 s each on 16 vCPUs (Intel Xeon).", "levels of the glass in our DFT code, once with HSE06 and twice with dielectric-dependent PBE0, 6 runs (115 atoms): 246 to 887 s each on 16 vCPUs (Intel Xeon).", "melt and quench of the insulator on the channel with PET-MAD, 10 runs (299 atoms): 1,295 to 3,279 s each on 16 vCPUs (AMD EPYC).", "r²SCAN relaxation of the stack in our DFT code, 10 runs (389 atoms): 381 to 1,177 s each on 16 vCPUs (Intel Xeon)."]}